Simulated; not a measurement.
{"formula": "Ho2Ti3Si4", "space_group": "P4_12_12", "property": "magnetic ground state among collinear orders", "method": {"name": "r²SCAN", "program": "our DFT code", "known_error": "On metals with no moment on V to Ni or in an f shell in our tests, it told rightly whether a magnet has a net moment or is an antiferromagnet in 4 of 7, gave moments to 7 of 18 that have no magnetic order, and made weak magnets' moments several times too large. Its competing phases and elements may have used any of our builds. Put on one zero, their energies agreed within 0.13 meV per atom in nine of ten, but about one magnetic run in fifty ended in another state."}, "notes": ["The moments are spins alone, and a site's is that within a sphere whose radius is about 0.4 of its atom's shortest bond.", "A label such as Ti1 counts that element's sites, in the structure's order.", "Ho is calculated as trivalent, with its 4f electrons held in the core, so their moment and levels are left out. Its PAW file is pslibrary's, regenerated with an added f projector that was set by agreement with VASP.", "r²SCAN can give a metal moments that are too large, or that the real one lacks, and can choose the wrong order."], "caution": "Some of these results are doubtful; see the notes after them.", "structure": {"cell": {"a": 7.027, "c": 12.892}, "sites": [["Ho", "8b", 0.0005, 0.3407, 0.0338], ["Ti", "4a", 0.6719, 0.6719, 0], ["Ti", "8b", 0.008, 0.1527, 0.6241], ["Si", "8b", 0.0474, 0.7092, 0.9358], ["Si", "8b", 0.1305, 0.2043, 0.8167]], "relaxed_in": "r²SCAN", "starting_structure": "a measured one from the Crystallography Open Database"}, "values": {"magnetic_order_without_4f_moments": "ferromagnetic", "kind_of_order_is_decided_in_this_method": true, "net_moment_without_4f_moments_μB_per_formula_unit": 1.3, "magnetisation_without_4f_moments_T": 0.095, "site_moments_without_4f_moments_μB": {"Ho": 0.04, "Ti1": 0.5, "Ti2": 0.16}, "spin_polarisation_at_fermi_level_percent_without_4f_moments": -5, "list_of_orders": [{"order": "parallel spins", "energy_meV_per_magnetic_atom": 0}, {"order": "spins opposed in all of the Ti1–Ti1 pairs at 4.89 Å and none at 7.03 Å (0.4 μB on Ti)", "energy_meV_per_magnetic_atom": 16.7}, {"order": "spins opposed in 3/4 of the Ti1–Ti1 pairs at 4.89 Å and none at 7.03 Å (0.4 μB on Ti)", "energy_meV_per_magnetic_atom": 16.9}, {"order": "spins opposed in 1/4 of the Ti1–Ti1 pairs at 4.89 Å and half at 7.03 Å", "energy_meV_per_magnetic_atom": 17.0}]}, "ground_state": {"method": "r²SCAN", "program": "our DFT code", "energy_above_hull_meV_per_atom": 0}, "notes_on_the_results": {"notes": ["By their coarse meshes of k-points, the list's energies can be several meV off.", "The polarisation is averaged over about 0.1 eV, and is negative since it favours the minority spin.", "This is the lowest state found from ten collinear starts. The list's distances and energies, per magnetic atom, are from rougher runs with fewer k-points, on the structure relaxed from parallel spins. With the two compared states relaxed and with the full k-points, the best other state lies 15.0 meV per magnetic atom higher. The list leaves out further states, from +17.6 up. The atoms that count as magnetic here are 1/3 of the Ti."]}}